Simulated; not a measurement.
{"formula": "Rb2EuMgSb2", "space_group": "P-4m2", "property": "band gap", "method": {"name": "HSE06, without phonons or spin–orbit coupling", "program": "our DFT code", "known_error": "In our tests on three rock-salt chalcogenides of divalent europium, HSE06's gap was 1 to 1.5 eV narrower than the measured one, and we have no test on its other compounds."}, "notes": ["Whether the gap is direct is judged in the zone of the magnetic cell, which is twice as large as the crystal's primitive cell and folds its bands.", "With divalent europium this gap depends on the code: VASP's is usually about 0.3 eV narrower than our DFT code's.", "HSE06 with spin–orbit coupling isn't set up here for magnets.", "Spin–orbit coupling, which is left out, may change this gap.", "The remaining notes are on the crystal's structure and ground state.", "r²SCAN can make the volume of a compound of divalent Eu 5% too small.", "r²SCAN puts europium's filled 4f states too high, so the real gap may be much wider than r²SCAN's.", "The ground state's two gaps alone don't show whether spin–orbit coupling has inverted the bands.", "r²SCAN+rVV10 can choose the wrong magnetic order, or give one to a crystal that really has none."], "values": {"band_gap_eV": 1.49, "gap_type": "indirect", "least_direct_gap_eV": 1.54, "band_gap_with_spin_orbit_eV": null}, "structure": {"cell": {"a": 5.161, "c": 8.558}, "sites": [["Rb", "2g", 0, 0.5, 0.3595], ["Eu", "1a", 0, 0, 0], ["Mg", "1b", 0.5, 0.5, 0], ["Sb", "2g", 0, 0.5, 0.7981]], "relaxed_in": "r²SCAN+rVV10", "starting_structure": "a calculated one from the Open Quantum Materials Database"}, "ground_state": {"method": "r²SCAN+rVV10", "program": "our DFT code", "energy_above_hull_meV_per_atom": 19, "band_gap_eV": 0.34, "band_gap_with_spin_orbit_eV": 0.15, "magnetic_order": "antiferromagnetic"}, "run_times": {"this_property": ["Our DFT code, HSE06 single point with band energies (12 atoms, 3×3×3 k-mesh, bands at 5 k-points, spin-polarised): 34 s on 16 vCPUs (AMD EPYC)."]}}